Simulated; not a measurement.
{"formula": "Y3AlC", "space_group": "Pm-3m", "property": "surface energy and work function", "of": {"face": "(2 1 0)", "termination": "half a plane of YAl, with Y2C at 1.09 Å beneath it as cut"}, "method": {"name": "r²SCAN on a slab", "program": "dft", "known_error": "In our r²SCAN tests, work functions were 0.2 eV too low on average and up to 0.7 (37 faces of 16 crystals), and five elements' mean surface energies within 21% of measurement; compounds' are untested."}, "notes": ["The surface stress is rough: in our test on one face of a metal, it went from 0.8 to 1.9 N/m with the mesh and the thickness.", "The cut leaves half of one plane on each side, and a face that ends in a whole plane can have very different values.", "The cut breaks 18.7 Y–Al (3.46 Å), 18.7 Y–Y (3.46 Å) and 5.6 Y–C (2.44 Å) bonds per nm², for the two new faces together.", "The slab is bare and stoichiometric. A learned potential (PET-OMat) chose its cut and starting positions, from which r²SCAN relaxed it. A reconstruction may have been missed, and no other thickness was tried."], "caution": "The crystal's structure or ground state is in some doubt; see the notes after the results.", "values": {"surface_energy_J_per_m2": 1.55, "work_function_eV": 2.99, "tensile_surface_stress_averaged_over_directions_N_per_m": 0.9, "outer_atoms_move_out_from_slab_middle_A": {"Al": -0.55, "Y": -0.35}}, "structure": {"cell": {"a": 4.887}, "sites": [["Y", "3c", 0, 0.5, 0.5], ["Al", "1a", 0, 0, 0], ["C", "1b", 0.5, 0.5, 0.5]], "relaxed_in": "r²SCAN", "starting_structure": "a calculated one from the Materials Project", "slab": {"atoms": 60, "thickness_A": 13.1, "surface_cell": {"a": 9.77, "b": 10.93, "gamma": 90.0}}}, "ground_state": {"method": "r²SCAN", "program": "dft", "energy_above_hull_meV_per_atom": 0, "magnetic_order": "none"}, "notes_on_the_results": {"notes": ["Another cut of this face gives 1.51 J/m², as the mean of its two sides.", "The remaining notes are on the crystal's structure and ground state.", "The ground state's bands, in r²SCAN, touch or overlap only slightly, and that functional can close a real gap."]}, "run_times": {"this_property": ["The learned potential PET-OMat, first guess at the structure, which DFT may not use (5 atoms): 11 s on 4 vCPUs (AMD EPYC).", "The learned potential PET-OMat, screening and relaxations of candidate slabs, 3 runs (at most 112 atoms): from 40 s (1 face) to 2.5 min (7 faces) on 16 vCPUs (AMD EPYC), summing to 4.2 min.", "r²SCAN relaxation in a fixed cell, 4 runs (cell with vacuum): from 11 s (15 atoms, 64 k-points, 4 steps) to 2.0 min (60 atoms, 16 k-points, 6 steps) on 16 vCPUs (AMD EPYC), summing to 4.3 min.", "r²SCAN single point, 4 runs: from 19 s (5 atoms, 2,016 k-points) to 35 s (5 atoms, 1,824 k-points) on 4 vCPUs (AMD EPYC), summing to 2.0 min.", "r²SCAN single point, 4 runs: from 10 s (10 atoms, 900 k-points) to 1.7 min (60 atoms, 30 k-points, cell with vacuum) on 16 vCPUs (AMD EPYC), summing to 3.6 min.", "Together these used 3.4 vCPU-hours.", "These runs were for 4 cuts of its faces together."]}}